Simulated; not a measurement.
{"kind": "a ferroelectric domain wall in a random alloy", "material": "Zn₀.₅₀₀Mg₀.₅₀₀O", "phase": "wurtzite (P6₃mc), whose non-polar parent has flat hexagonal layers. That phase is assumed, and needn't be the stable one, nor switch in practice", "condition": "on its own relaxed lattice", "wall": "180° wall on (21-30), an IDB* with a kink every 2½ cells, whose step moves those kinks", "method": "Plane-wave PAW DFT at 0 K, with no applied field and no zero-point energy, in the DFT code, whose builds are named with the runs below. The main method is r²SCAN+rVV10, on whose forces the structures were relaxed. The periodic cell has 216 sites and two walls, and is 29 Å long. It holds one random arrangement (number 1), with the guests spread evenly over the planes, and its lattice is the single domain's, relaxed in the host's shape. The wall's energy is the mean of four walls, from two cells in which the domains have changed places, so that the alloy's local preference for either domain cancels. One wall was then put at four places, 1.1 Å apart, which climbing elastic bands join. The learned potential PET-MAD proposed starts and steps. It relaxed 6 shaken copies of each single domain, 11 of each place of the wall and several starting paths for each band, and DFT tried the lowest. A copy of a single domain in which a row had reversed wasn't counted, though in a rich alloy one can be lower. The values in r²SCAN, PBEsol, LDA and HSE06 are single points on the main method's structures, stretched as each one's lattice of the pure host is, which tend to agree better than separate relaxations would. In a rich alloy the pure host's stretch leaves the other methods under stress. The DFT code's energies are on a shifted 2×2×1 k-mesh, at a cutoff of 540 eV (510 in HSE06). Its search for lower electronic states was on for each of those points, which were closed shells, without spin. Each step reverses only two columns, so its barrier goes by the few cations in those, and no mean is given.", "numerical_checks": "One arrangement in a small cell is only a sample. Along one series of AlScN the wall's energy strayed from a smooth trend by up to about 20%. Barriers hold only for the cell that is named, since in AlN eight lone defects' effects on one changed by 100% of their mean size, on average, in a cell of twice the area.", "series": ["The 180° wall on (21-30), an IDB* with a kink every 2½ cells, whose step moves those kinks, in ZnO alloyed with Mg, in arrangement 1, changing the share of its Zn that is replaced", "The 180° wall on (21-30), an IDB* with a kink every 2½ cells, whose step moves those kinks, in ZnO with about 50% of its Zn replaced, in arrangement 1, changing the guests"], "lab_check": "No measured barrier or binding energy was found, nor any directly measured wall energy, so those are unchecked. The main method met five of six marks on walls' structure and gap, which were set beforehand. At GaN's (10-10) wall one domain's Ga layers lie 7.5 pm along c from the other's N layers, against a measured 8 ± 1 (7% less), and the wall expands by 4.7 pm, against 0 ± 4, which is the miss (1.7% of the planes' spacing; Labat et al., doi:10.1021/acsnano.5b03857). That plane is lower than (11-20), as is seen. The gap there is unchanged within 0.4%, where luminescence suggests a fall of 0.55% (arXiv:1607.04036). That met its mark only barely, so small changes of a gap shouldn't be trusted. In GaN with 31% Sc, the steps between facing columns are 2% larger for the metals, and 15% smaller for N, than those imaged in a film that its authors modelled at that share (arXiv:2312.08645).", "wall_energy_mJ_per_m2": {"r²SCAN+rVV10": 182, "r²SCAN": 167, "PBEsol": 164, "LDA": 186, "HSE06": 150}, "agreement": "The methods agree on the sign of the wall's energy, and span 19% of the largest value.", "frame": "The wall lies in the xy plane, with the domain A above it and B below, and a step moves it upwards, so that B grows. From the non-polar parent, A's cations are shifted against its anions towards +x, and B's towards −x, and at a 90° wall both towards +z as well. A row is a line of atoms along x.", "steps": [{"band": 1, "cations_in_the_rows_that_reverse": {"Zn": 2, "Mg": 2}, "barrier_upwards_and_downwards_eV": {"r²SCAN+rVV10": [0.394, 0.401], "r²SCAN": [0.391, 0.398], "PBEsol": [0.375, 0.377], "LDA": [0.407, 0.406], "HSE06": [0.386, 0.395]}}, {"band": 2, "cations_in_the_rows_that_reverse": {"Zn": 2, "Mg": 2}, "barrier_upwards_and_downwards_eV": {"r²SCAN+rVV10": [0.392, 0.358], "r²SCAN": [0.392, 0.356], "PBEsol": [0.369, 0.338], "LDA": [0.398, 0.37], "HSE06": [0.391, 0.354]}}, {"band": 3, "cations_in_the_rows_that_reverse": {"Zn": 2, "Mg": 2}, "barrier_upwards_and_downwards_eV": {"r²SCAN+rVV10": [0.507, 0.503], "r²SCAN": [0.509, 0.505], "PBEsol": [0.476, 0.47], "LDA": [0.511, 0.505], "HSE06": [0.514, 0.513]}}], "in_r²SCAN+rVV10": {"lattice_Å": {"a": 3.247, "c": 5.131}, "shift_between_the_domains_as_a_share_of_the_pure_host's": 0.94, "wall's_area_in_the_cell_Å2": 88.2, "pure_host's_wall_energy_mJ_per_m2": 209, "bonds_and_charges": {"about": "An ion's neighbours are the counter-ions within 1.27 times the mean of its three shortest bonds.", "in_a_single_domain": {"Zn": {"ions_by_number_of_neighbours": {"4": 54}, "shortest_mean_longest_bond_Å": [1.958, 1.974, 1.993], "least_and_most_Bader_charge": [1.26, 1.28]}, "O": {"least_and_most_Bader_charge": [-1.72, -1.3]}, "Mg": {"ions_by_number_of_neighbours": {"4": 54}, "shortest_mean_longest_bond_Å": [1.95, 1.962, 1.979], "least_and_most_Bader_charge": [1.73, 1.74]}}, "within_2.9_Å_of_the_walls": {"Zn": {"ions_by_number_of_neighbours": {"4": 24}, "shortest_mean_longest_bond_Å": [1.933, 1.973, 2.051], "least_and_most_Bader_charge": [1.26, 1.28]}, "O": {"least_and_most_Bader_charge": [-1.72, -1.3]}, "Mg": {"ions_by_number_of_neighbours": {"4": 24}, "shortest_mean_longest_bond_Å": [1.931, 1.96, 2.013], "least_and_most_Bader_charge": [1.73, 1.74]}}}}, "gap_on_the_k-mesh,_which_misses_Γ,_in_a_single_domain_and_with_the_walls_eV": {"r²SCAN+rVV10": [3.14, 3.14], "HSE06": [4.34, 4.32]}, "structure_in_r²SCAN+rVV10": {"about": "The atoms within 2.9 Å of the plane where the domains were joined, in Å.", "cell": [[10.263, 0.0, 0.0], [0.0, 8.592, 0.0], [0.004, 3.055, 28.83]], "atoms": ["Zn -0.338 2.447 -2.865", "O 2.845 2.460 -2.874", "Mg 4.811 2.482 -2.879", "O 7.939 2.464 -2.873", "Zn 2.232 4.289 -2.496", "O 0.240 4.294 -2.513", "Mg 7.375 4.308 -2.514", "O 5.414 4.302 -2.501", "Zn -0.348 7.975 -1.813", "O 2.850 7.981 -1.796", "Mg 4.816 7.991 -1.784", "O 7.928 7.972 -1.806", "Mg 2.268 1.220 -1.480", "O 0.266 1.210 -1.481", "Zn 7.369 1.226 -1.483", "O 5.329 1.246 -1.464", "Zn -0.300 4.934 -0.750", "O 2.825 4.925 -0.747", "Mg 4.827 4.930 -0.746", "O 7.919 4.909 -0.746", "Mg 2.262 6.750 -0.400", "O 0.259 6.756 -0.402", "Zn 7.388 6.734 -0.381", "O 5.348 6.757 -0.380", "Zn 0.314 1.830 0.384", "O 2.358 1.824 0.376", "Mg 5.429 1.851 0.399", "O 7.423 1.826 0.398", "Mg 2.847 3.658 0.754", "O -0.215 3.663 0.748", "Zn 8.002 3.640 0.750", "O 4.852 3.664 0.748", "Zn 0.307 7.376 1.474", "O 2.339 7.356 1.464", "Zn 5.418 7.361 1.492", "O 7.452 7.371 1.465", "Mg 2.886 0.601 1.794", "O -0.265 0.623 1.809", "Mg 8.032 0.599 1.782", "O 4.858 0.614 1.801", "Mg 0.312 4.291 2.519", "O 2.275 4.294 2.509", "Zn 5.467 4.294 2.483", "O 7.453 4.286 2.512", "Mg 2.875 6.122 2.875", "O -0.245 6.133 2.870", "Zn 8.031 6.137 2.846", "O 4.846 6.118 2.880"]}, "run_times": ["r²SCAN+rVV10 relaxation of the unit cell, with starts or steps proposed by the learned potential PET-MAD, and its Berry phases (4 atoms): 22 s on 8 vCPUs (AMD EPYC).", "r²SCAN+rVV10 relaxations and elastic bands of a clean wall in the DFT code, with starts or steps proposed by the learned potential PET-MAD (108 atoms): 1,025 s on 8 vCPUs (AMD EPYC).", "r²SCAN+rVV10 single points, with a search for lower electronic states (108 atoms): 145 s on 8 vCPUs (AMD EPYC).", "r²SCAN+rVV10 relaxations of the alloy's two single domains, in the DFT code, with starts or steps proposed by the learned potential PET-MAD (216 atoms): 303 s on 16 vCPUs (Intel Xeon 6975P-C).", "r²SCAN+rVV10 relaxations of the alloy with the wall at one place, in the DFT code, with starts or steps proposed by the learned potential PET-MAD, 5 runs (216 atoms): 303 to 468 s each on 16 vCPUs (AMD EPYC 9755, Intel Xeon).", "r²SCAN+rVV10 elastic bands of one step of the wall, in the DFT code, with starts or steps proposed by the learned potential PET-MAD, 3 runs (216 atoms): 1,166 to 1,619 s each on 16 vCPUs (AMD EPYC, Intel Xeon).", "r²SCAN+rVV10 single points, with a search for lower electronic states (216 atoms): 1,296 s on 16 vCPUs (Intel Xeon).", "r²SCAN relaxation of the unit cell, with starts or steps proposed by the learned potential PET-MAD, and its Berry phases (4 atoms): 23 s on 8 vCPUs (AMD EPYC).", "r²SCAN single points, with a search for lower electronic states (216 atoms): 1,337 s on 16 vCPUs (Intel Xeon).", "PBEsol relaxation of the unit cell, with starts or steps proposed by the learned potential PET-MAD, and its Berry phases (4 atoms): 19 s on 8 vCPUs (AMD EPYC).", "PBEsol single points, with a search for lower electronic states (216 atoms): 1,329 s on 16 vCPUs (Intel Xeon).", "LDA relaxation of the unit cell, with starts or steps proposed by the learned potential PET-MAD, and its Berry phases (4 atoms): 22 s on 8 vCPUs (AMD EPYC).", "LDA single points, with a search for lower electronic states (216 atoms): 382 s on 16 vCPUs (AMD EPYC).", "HSE06 relaxation of the unit cell, with starts or steps proposed by the learned potential PET-MAD (4 atoms): 25 s on 8 vCPUs (AMD EPYC).", "HSE06 single points, with a search for lower electronic states (216 atoms): 14,691 s on 32 vCPUs (AMD EPYC 9755)."]}